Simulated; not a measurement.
{"formula": "SrTaF7", "space_group": "P2_1/m", "property": "point defect", "of": {"defect": "W on Ta's site"}, "method": {"name": "HSE06 supercell at one k-point, with the atoms held where r²SCAN left them after a search in PBEsol, and corrected for its size", "program": "VASP 6.6.1, with our DFT code for the band gap and the permittivities, and pydefect 0.10.1 for the correction", "known_error": "Twenty donors' levels were 0.13 eV from measured ones on average, but the eight deeper than 0.1 eV were 0.3 off and the worst 1.2."}, "notes": ["Charges from +1 to −1 were calculated, in a supercell of 72 atoms whose images lie 9.9 Å apart. There, at one mean-value k-point, away from Γ, VASP relaxed ten defect structures with PBEsol, and then, with r²SCAN, the best at each charge that the defect held. A relaxation stops, often at its first step in the second functional, once it is predicted to gain under 4 meV more in the first or 8 meV in the second, and that gain is counted. One that runs out of steps may have up to 50 meV left. The size correction (after Kumagai and Oba) uses a static permittivity of 7.7 to 8.6 by axis.", "Where W has a partly filled d or f shell, its levels are less sure, since its structures and spins are r²SCAN's, and a hybrid too can misplace such a shell.", "Each charge's spin was chosen in PBEsol, at a k-point that splits degenerate levels, so a higher one may be the true one. Only the nearest neighbours are listed, so longer bonds may be left out.", "The remaining notes are on the crystal's structure and ground state.", "The gap of a halide in r²SCAN is typically 25 to 35% too narrow, by our tests."], "caution": "Some of these results are doubtful; see the notes after them.", "values": {"host_band_gap_eV": 7.85, "stable_charges": [1, 0, -1], "transition_levels": [{"charges": "+1/0", "above_valence_band_eV": 4.44, "below_conduction_band_eV": 3.41}, {"charges": "0/-1", "above_valence_band_eV": 6.06, "below_conduction_band_eV": 1.78}]}, "structure": {"cell": {"a": 4.875, "b": 7.218, "c": 6.718, "beta": 94.29}, "sites": [["Sr", "2e", 0.031, 0.25, 0.3169], ["Ta", "2e", 0.4644, 0.25, 0.7817], ["F", "2e", 0.1671, 0.25, 0.9542], ["F", "2e", 0.5837, 0.25, 0.5053], ["F", "2e", 0.649, 0.25, 0.0514], ["F", "4f", 0.1923, 0.0758, 0.6412], ["F", "4f", 0.3239, 0.5264, 0.2155]], "relaxed_in": "r²SCAN", "starting_structure": "a calculated one from the Materials Project"}, "ground_state": {"method": "r²SCAN", "program": "our DFT code", "energy_above_hull_meV_per_atom": 0, "magnetic_order": "none"}, "notes_on_the_results": {"notes": ["VASP then ran HSE06 on three of the defect's structures and on the perfect cell, with the atoms held. Those are the states that were stable in r²SCAN or might become so, and the hybrid hasn't tested any other charge. The valence-band top is the perfect cell's highest level, moved by r²SCAN's step from its k-point to the true top, and the gap of 7.8 eV is HSE06's by our DFT code. These values leave out spin–orbit coupling, which narrows the ground state's gap by 0.04 eV.", "As the Fermi level rises through the gap, the defect's charge goes from +1 to 0, then −1. (+1/0) lies 4.44 eV above the valence-band top and 3.41 eV below the conduction-band bottom. (0/−1) lies 6.06 eV above the valence-band top and 1.78 eV below the conduction-band bottom.", "Counting from the valence-band top, the study from r²SCAN's energies, in the same gap, has (+1/0) at 4.64 eV; (0/−1) at 6.12 eV.", "At a charge of +1, it has 7 F at 1.86 to 1.94 Å, where Ta had 7 F at 1.91 to 2.01 Å. At a charge of 0, with one unpaired electron and 91% of the atoms' spin on one W, it has 7 F at 1.92 to 1.99 Å, where Ta had 7 F at 1.91 to 2.01 Å. At a charge of −1, with two unpaired electrons and 92% of the atoms' spin on one W, it has 7 F at 2.00 to 2.05 Å, where Ta had 7 F at 1.91 to 2.01 Å.", "HSE06 often makes so wide a gap too narrow, by a few tenths of an eV or, in the widest, by over 2 eV, so levels may lie further from one edge or both than is given, and one just inside the true gap may be missed."]}, "run_times": {"this_property": ["Our DFT code, r²SCAN single point (18 atoms, 40 k-points): 8 s on 4 vCPUs (AMD EPYC).", "Our DFT code, HSE06 single point with band energies (18 atoms, 24 k-points, bands at 2 k-points): 48 s on 16 vCPUs (AMD EPYC).", "Our DFT code, r²SCAN single point with band energies (18 atoms, 72 k-points, bands at 4 k-points): 11 s on 4 vCPUs (AMD EPYC).", "Our DFT code, r²SCAN DFPT Γ-point phonons, permittivity and Born charges with their ground state (18 atoms, 40 k-points, further k-points of its own for the field's response): 30 s on 16 vCPUs (AMD EPYC).", "pydefect, finite-size charge corrections, 11 runs: 2 to 3 s each on 4 vCPUs, summing to 26 s.", "Its runs, timed or not, include those on the perfect crystal, and the semilocal search for the defect's structures."]}}